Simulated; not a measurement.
{"formula": "LaNi12B6", "space_group": "Cmc2_1", "property": "relaxed structure and ground state", "method": {"name": "vdW-DF-cx", "program": "VASP 6.6.1", "in_general": "The crystal is relaxed with density functional theory in VASP, a plane-wave PAW code, using vdW-DF-cx, a nonlocal van der Waals functional, with spin. DFT starts from a learned potential's guess (PET-MAD or PET-OMat) where that lies near the starting structure, and from the starting structure too where the guess goes far. A few collinear magnetic orders are tried wherever a moment survives, and the relaxation keeps the starting symmetry unless such an order lowers it. All this is at 0 K, for perfectly ordered crystals, without zero-point energy, spin–orbit coupling or a Hubbard U. VASP gives the energies, forces and stresses, and our own optimiser moves the atoms and the cell, with the stress corrected for the finite cutoff."}, "values": {"volume_Å3_per_atom": 10.14, "density_g_per_cm3": 7.83, "formation_energy_eV_per_atom": -0.427, "band_gap_eV": 0.0, "magnetic_order": "none"}, "structure": {"cell": {"a": 9.538, "b": 7.35, "c": 10.995}, "sites": [["La", "4a", 0, 0.1677, 0], ["Ni", "4a", 0, 0.2213, 0.4007], ["Ni", "4a", 0, 0.4319, 0.5836], ["Ni", "8b", 0.133, 0.0119, 0.2453], ["Ni", "8b", 0.1324, 0.3282, 0.7647], ["Ni", "8b", 0.1321, 0.3411, 0.225], ["Ni", "8b", 0.182, 0.1885, 0.5631], ["Ni", "8b", 0.1907, 0.4656, 0.4328], ["B", "4a", 0, 0.1647, 0.6661], ["B", "4a", 0, 0.4853, 0.3395], ["B", "8b", 0.2064, 0.1926, 0.3784], ["B", "8b", 0.2142, 0.4625, 0.6144]], "relaxed_in": "vdW-DF-cx", "starting_structure": "a measured one from the Crystallography Open Database", "before_relaxation": {"space_group": "Cmc2_1", "cell": {"a": 9.598, "b": 7.414, "c": 11.075}, "sites": [["La", "4a", 0, 0.1672, 0], ["Ni", "4a", 0, 0.2219, 0.3993], ["Ni", "4a", 0, 0.4324, 0.5837], ["Ni", "8b", 0.1322, 0.0126, 0.2455], ["Ni", "8b", 0.1316, 0.3267, 0.7647], ["Ni", "8b", 0.133, 0.3425, 0.225], ["Ni", "8b", 0.182, 0.1872, 0.5621], ["Ni", "8b", 0.1919, 0.4661, 0.4317], ["B", "4a", 0, 0.167, 0.667], ["B", "4a", 0, 0.486, 0.34], ["B", "8b", 0.205, 0.197, 0.376], ["B", "8b", 0.216, 0.457, 0.614]]}}, "measured": ["Measured at an unlisted temperature: a = 9.598 Å, b = 7.414 Å and c = 11.075 Å (Izvestiya Akademii Nauk SSSR, Neorganicheskie Materialy 26, 2220, 1990; COD 1511616). The relaxed volume is 2.2% smaller. In the measured cell, the relaxed fractional coordinates put every atom within 0.05 Å of its measured place."], "notes_on_the_results": {"notes": ["Relaxed LaNi₁₂B₆: space group Cmc2_1, 38 atoms in the primitive cell, 10.14 Å³ per atom, 7.83 g/cm³", "Neighbours: La has 6 B at 3.05 to 3.27 Å and 18 Ni at 3.05 to 3.35 Å [4 more B at 3.56 to 3.63 Å]. Ni1 has 3 B (2 at 1.99 and 1 at 2.05 Å), 9 Ni at 2.47 to 2.63 Å and 1 La at 3.06 Å. Ni2 has 3 B (2 at 2.08 and 1 at 2.16 Å), 9 Ni at 2.47 to 2.61 Å and 1 La at 3.08 Å [1 more B at 2.71 Å]. Ni3 has 3 B (1 at 2.01, 1 at 2.06 and 1 at 2.10 Å), 8 Ni at 2.43 to 2.68 Å and 2 La at 3.19 and 3.35 Å. Ni4 has 4 B at 1.99 to 2.08 Å, 8 Ni at 2.45 to 2.60 Å and 1 La at 3.11 Å. Ni5 has 3 B (1 at 2.04, 1 at 2.07 and 1 at 2.13 Å), 9 Ni at 2.43 to 2.61 Å and 1 La at 3.05 Å. Ni6 and Ni7 have 4 B at 2.01 to 2.11 Å, 7 Ni at 2.45 to 2.68 Å and 2 La at 3.19 to 3.33 Å [more Ni from 3.31 Å]. B1, B2, B3 and B4 have 7 Ni at 1.99 to 2.16 Å and 1 La at 3.05 to 3.27 Å.", "Formation energy: −0.427 eV per atom, from double hcp La (space group P6_3/mmc), ferromagnetic fcc Ni (space group Fm-3m) and α-rhombohedral B (space group R-3m).", "Magnetism: no moments. No lower state came from starting with parallel or opposed spins.", "Band gap (vdW-DF-cx): none, so it is a metal. The density of states at the Fermi level, averaged over about 0.1 eV, is 0.45 per eV per atom."]}, "run_times": {"this_calculation": ["The learned potential PET-OMat, first guess at the structure, which DFT may not use (38 atoms): 15 s on 4 vCPUs (AMD EPYC).", "VASP, vdW-DF-cx single point, 13 runs: from 7.5 min (38 atoms, 16 k-points, spin-polarised, light settings) to 1.7 h (76 atoms, 36 k-points, spin-polarised, light settings) on 32 vCPUs, summing to 5.9 h.", "The learned potential PET-OMat, finite-difference Hessian to precondition DFT's relaxation (38 atoms): 18 s on 4 vCPUs (AMD EPYC).", "VASP, vdW-DF-cx relaxation (38 atoms, 48 k-points, 4 steps): 32 min on 32 vCPUs (AMD EPYC).", "VASP, vdW-DF-cx single point with band energies (38 atoms, 144 k-points, bands at 70 k-points): 58 min on 32 vCPUs (AMD EPYC).", "Together these used 235 vCPU-hours."]}}